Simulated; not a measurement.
{"formula": "Sr6RhPt", "space_group": "P-31c", "property": "Bader charges", "method": {"name": "r²SCAN, with Bader's analysis of the density", "program": "our DFT code", "known_error": "In our tests on over 100 crystals, our DFT code's and VASP's mean charges of an element differed by 0.01 e in the median, and by about 0.3 e at most, in perchlorates, where our DFT code's match a calculation with all the electrons."}, "notes": ["A Bader charge is not an oxidation state: in a salt it's usually smaller, and in an alloy it also counts how the atoms share the space.", "Our own script averages the atoms' charges, and gives any maximum of the density on a bond between two like atoms of a non-metal or metalloid to those atoms.", "Electrons between the atoms, as in an electride, count as an atom's unless the density has a maximum there.", "The values leave out spin–orbit coupling."], "structure": {"cell": {"a": 7.366, "c": 14.195}, "sites": [["Sr", "12i", 0.0112, 0.3319, 0.123], ["Rh", "2b", 0, 0, 0], ["Pt", "2c", "1/3", "2/3", 0.25]], "relaxed_in": "r²SCAN", "starting_structure": "a calculated one from the Alexandria database"}, "values": {"mean_charges_e": {"Sr": 0.94, "Rh": -3.05, "Pt": -2.6}, "mean_basin_volumes_Å3": {"Sr": 34.1, "Rh": 68.4, "Pt": 60.7}}, "ground_state": {"method": "r²SCAN", "program": "our DFT code", "energy_above_hull_meV_per_atom": 1, "magnetic_order": "none"}, "run_times": {"this_property": ["Our DFT code, r²SCAN single point with Bader charges (16 atoms, 196 k-points): 18 s on 16 vCPUs (AMD EPYC)."]}}